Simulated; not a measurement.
{"material": "amorphous SiO₂/largely crystalline HfO₂ with an oxide layer of 50% Ga and 50% Gd", "family": "dipole layers between amorphous silica and largely crystalline hafnia", "design": {"dopant": "Ga", "codopant": "Gd", "share": 50}, "added_cations_1e14_per_cm2": {"Ga": 3.63, "Gd": 3.63}, "method": "Learned potentials made this structure. NEP89 quenched the two films, and PET-MAD relaxed them, and then, with every mass set to 25 u, melted the middle of the stack at 5000 K, held it at 3200 K for 4.5 ps, cooled it to 1400 K in 9 ps and then to 100 K, and relaxed it. r²SCAN in VASP at 420 eV (PAW, Γ point, dipole correction) then relaxed it for up to 12 steps, towards 0.12 eV/Å. Atoms tagged 0 stayed where the potentials put them, and those tagged 2 moved as one body. A threshold shift is the vacuum step of a blank, which is the same stack with a layer of HfO₂, less this stack's. The learned potential is poor for open 4f shells, so it melted Y in place of Gd, and only the DFT relaxation tells the two apart. There Gd is trivalent, with its 4f electrons held in the core, so their levels are left out of the gap. Our DFT code has no PAW file of Eu, Gd or Yb with 4f in the core, so VASP calculated these cells. The undoped ones are our DFT code's.", "check_against_measurements": "This method missed its check: for six elements, differences between mean shifts were 0.32 V off, where 0.25 was allowed and predicting no change gives 0.44. That supports a large change's direction, and not its size. The other quantities are unchecked. No measured shift was compared for Ga. Measured with Gd alone, in other stacks: about −0.35 V from a cap of unknown dose, though +0.11 V without the gate's silicon overlayer (Caraveo-Frescas et al., Applied Physics Letters, 2012).", "limits": "There is no silicon channel, gate metal or fixed charge, and the layer was put at the interface by hand. The potentials have no explicit long-range electrostatics. PET-MAD's energies favour large dipoles more than r²SCAN's do, so it probably exaggerates differences between layers. The slab's free faces can set its gap. The melt's height is fixed by an assumed volume for each oxide, which the added thickness mostly repeats.", "note": "This is one small glass. Its step scatters from glass to glass by 0.6 to 1.2 V, depending on the layer, so only the mean of many is a prediction. A state's shares are of its weight inside VASP's PAW spheres, and another division would give other shares.", "zero_of_the_shifts": "The blank only adds HfO₂ to HfO₂, which should shift nothing, yet its vacuum step lies 0.26 ± 0.05 V from that of the stack with no layer, for an unknown cause. So the zero of these shifts is unsure by about that much, and those from the blank were mostly more negative than the measured ones. This layer's mean shift is negative from the blank and positive from the stack with no layer, so the calculation doesn't show which way it moves a threshold.", "threshold_shift_of_all_cells_V": {"mean": -0.247, "standard_error": 0.072, "cells": 127, "mean_from_the_stack_with_no_layer": 0.017}, "r2SCAN": {"vacuum_step_hafnia_less_silica_eV": -1.134, "slab_gap_eV": 3.782, "highest_filled_state_shares": {"O": 0.93, "Si": 0.0, "Hf": 0.03, "Ga": 0.01, "Gd": 0.04}, "lowest_empty_state_shares": {"O": 0.37, "Si": 0.01, "Hf": 0.22, "Ga": 0.34, "Gd": 0.06}, "threshold_shift_V": -0.569, "largest_force_left_eV_per_angstrom": 0.242, "dopants": {"Ga": {"effective_coordination_number": 4.23, "oxygen_bond_angstrom": 1.913, "share_of_its_oxygens_on_Si": 0.27, "share_of_its_oxygens_on_Hf": 0.67}, "Gd": {"effective_coordination_number": 5.71, "oxygen_bond_angstrom": 2.32, "share_of_its_oxygens_on_Si": 0.52, "share_of_its_oxygens_on_Hf": 0.65}}, "Si_O_Si_bridges": 39, "oxygens_on_one_Si": 18, "O_O_bonds": 0}, "structure_from_the_learned_potentials": {"cell_angstrom": [10.5, 10.5, 29.0], "elements": "O O O O O Si Si Si Si O Si Si O O O O O O O O Si Si O O Si Si O O O O Si O O Si Si O O Si O O Si Si Si Si O Si O O O O O O Si Si O O O Si O O O O O Si O O O O O Si O O Hf O Hf Hf Hf Hf O O O O O O O O O O O Hf O O O O O O O O O O O O O O Hf Hf Hf O O O O O Hf Hf Hf O O O O O Hf Hf Hf Hf Hf Hf O Hf O Hf Hf O O O O O Hf Hf O O Hf O O O Ga O O O O O O Ga O O Gd O O Gd Ga Gd Ga O Gd O", "tags": "01101001111001001110010101100011110000111111101110000111000000000011100122111121112121122122212112121221121221212121121212212222112211112122211211111111111111111111", "positions_angstrom": [[1.5, 6.109, 8.643], [0.176, 1.929, 11.628], [7.921, 1.662, 15.237], [9.453, 1.032, 5.316], [7.737, 6.815, 12.824], [4.208, 8.184, 6.321], [9.647, 2.476, 6.111], [10.383, 8.497, 11.519], [5.028, 9.693, 15.574], [4.035, 9.496, 10.737], [8.126, 4.627, 9.534], [3.072, 6.487, 8.509], [7.533, 4.379, 8.012], [10.254, 7.765, 13.014], [8.498, 3.562, 5.697], [2.8, 2.696, 7.635], [2.237, 1.611, 9.942], [9.267, 0.688, 9.793], [5.733, 7.531, 11.318], [9.347, 2.106, 7.674], [7.524, 4.675, 6.426], [9.238, 1.896, 10.834], [7.769, 8.031, 7.754], [1.124, 2.765, 14.354], [6.704, 9.218, 7.784], [0.021, 6.621, 8.952], [8.904, 9.14, 11.389], [3.265, 4.152, 5.55], [8.193, 6.123, 6.041], [9.105, 8.671, 5.514], [1.881, 1.89, 11.508], [2.2, 3.413, 12.018], [8.249, 1.558, 12.095], [6.682, 1.029, 12.21], [9.963, 10.041, 5.827], [0.976, 9.902, 5.308], [5.645, 8.907, 6.599], [2.952, 1.328, 8.499], [6.684, 10.181, 13.064], [1.576, 4.947, 17.863], [6.52, 6.212, 11.909], [4.167, 7.901, 11.122], [7.756, 0.54, 16.381], [1.933, 3.906, 13.587], [0.107, 7.544, 10.24], [2.338, 2.895, 6.078], [1.778, 9.306, 14.6], [3.56, 6.859, 10.03], [7.121, 5.324, 10.624], [3.351, 7.867, 7.674], [0.69, 3.065, 5.946], [9.98, 10.101, 7.449], [4.397, 5.188, 6.189], [5.127, 10.333, 9.889], [5.94, 9.149, 9.178], [5.848, 2.229, 12.879], [5.934, 4.643, 5.986], [2.359, 10.478, 5.923], [3.961, 5.355, 7.757], [3.424, 9.337, 5.501], [2.252, 0.192, 7.555], [2.692, 1.472, 5.328], [4.458, 0.77, 8.763], [8.807, 7.499, 6.648], [10.143, 7.243, 7.511], [4.354, 6.725, 5.574], [2.672, 0.928, 12.554], [9.483, 5.455, 9.312], [8.651, 3.227, 10.182], [9.003, 0.622, 8.231], [7.481, 0.161, 7.801], [3.356, 7.942, 12.556], [3.934, 4.942, 23.264], [5.084, 3.191, 23.688], [7.882, 8.482, 19.536], [4.68, 2.405, 14.38], [0.292, 6.56, 18.165], [8.192, 8.871, 13.193], [10.334, 3.201, 23.692], [9.589, 1.946, 18.987], [1.253, 10.446, 20.026], [9.604, 5.036, 18.821], [2.642, 3.199, 23.639], [6.654, 8.12, 17.925], [5.404, 4.943, 21.874], [6.91, 3.153, 20.072], [7.007, 6.668, 20.056], [5.403, 8.444, 21.872], [10.33, 10.2, 23.687], [7.871, 3.74, 15.836], [7.888, 10.198, 23.638], [7.93, 8.448, 21.68], [5.405, 1.446, 21.869], [9.591, 10.184, 14.054], [2.639, 10.196, 23.635], [9.206, 10.338, 16.752], [4.005, 6.801, 19.278], [2.683, 1.451, 21.68], [4.11, 9.357, 16.901], [2.681, 8.45, 21.675], [7.162, 1.292, 17.677], [5.081, 10.195, 23.685], [5.079, 6.693, 23.687], [5.41, 5.523, 12.864], [0.03, 8.976, 15.455], [1.269, 10.201, 22.162], [0.412, 3.254, 18.082], [7.932, 4.947, 21.683], [10.33, 6.697, 23.688], [5.731, 3.289, 15.77], [7.887, 6.701, 23.638], [8.469, 8.106, 15.11], [6.522, 3.195, 22.162], [7.708, 1.345, 19.566], [1.272, 3.201, 22.164], [8.916, 10.211, 19.836], [4.115, 4.036, 18.452], [7.934, 1.45, 21.681], [6.454, 10.054, 19.981], [7.891, 3.198, 23.639], [2.908, 5.218, 19.502], [3.932, 8.444, 23.261], [9.182, 8.448, 23.266], [7.742, 4.894, 19.506], [6.518, 6.694, 22.163], [9.185, 4.947, 23.267], [2.638, 6.7, 23.631], [3.937, 1.444, 23.263], [1.312, 6.591, 19.904], [6.765, 7.352, 16.051], [6.52, 10.196, 22.162], [0.153, 8.45, 21.876], [1.656, 3.136, 19.942], [7.893, 5.751, 15.703], [9.606, 8.141, 18.622], [0.197, 7.016, 16.136], [9.186, 1.45, 23.267], [10.422, 10.454, 18.559], [0.155, 1.453, 21.876], [2.683, 4.945, 21.678], [1.267, 6.699, 22.159], [5.085, 6.059, 16.093], [6.974, 4.532, 17.737], [0.153, 4.949, 21.874], [5.193, 4.546, 17.14], [6.609, 9.95, 15.962], [3.636, 0.386, 18.876], [4.334, 0.536, 15.005], [1.428, 1.465, 17.708], [1.164, 9.383, 17.26], [6.104, 0.796, 10.729], [2.656, 10.485, 17.322], [1.084, 9.542, 11.54], [3.457, 3.964, 14.264], [4.657, 8.789, 19.106], [8.819, 3.93, 14.073], [5.252, 8.262, 14.813], [9.658, 6.006, 14.23], [2.296, 9.601, 12.875], [9.749, 1.898, 13.927], [2.434, 1.426, 19.784], [1.457, 5.434, 13.746], [3.89, 6.312, 14.128], [9.665, 3.386, 16.603]]}, "structure_after_r2SCAN": {"cell_angstrom": [10.5, 10.5, 29.0], "elements": "O O O O O Si Si Si Si O Si Si O O O O O O O O Si Si O O Si Si O O O O Si O O Si Si O O Si O O Si Si Si Si O Si O O O O O O Si Si O O O Si O O O O O Si O O O O O Si O O Hf O Hf Hf Hf Hf O O O O O O O O O O O Hf O O O O O O O O O O O O O O Hf Hf Hf O O O O O Hf Hf Hf O O O O O Hf Hf Hf Hf Hf Hf O Hf O Hf Hf O O O O O Hf Hf O O Hf O O O Ga O O O O O O Ga O O Gd O O Gd Ga Gd Ga O Gd O", "tags": "01101001111001001110010101100011110000111111101110000111000000000011100122111121112121122122212112121221121221212121121212212222112211112122211211111111111111111111", "positions_angstrom": [[1.5, 6.109, 8.643], [0.122, 1.789, 11.633], [7.606, 1.187, 14.942], [9.453, 1.032, 5.316], [7.667, 6.47, 12.673], [4.208, 8.184, 6.321], [9.647, 2.476, 6.111], [10.388, 8.396, 11.641], [4.844, 9.144, 15.202], [4.06, 9.51, 10.778], [8.136, 4.605, 9.513], [3.072, 6.487, 8.509], [7.533, 4.379, 8.012], [10.23, 7.56, 13.091], [8.498, 3.562, 5.697], [2.8, 2.696, 7.635], [2.19, 1.512, 9.926], [9.228, 0.649, 9.796], [5.684, 7.475, 11.394], [9.347, 2.106, 7.674], [7.524, 4.675, 6.426], [9.184, 1.843, 10.856], [7.769, 8.031, 7.754], [0.983, 2.679, 14.276], [6.704, 9.218, 7.784], [0.035, 6.657, 8.982], [8.86, 8.888, 11.378], [3.265, 4.152, 5.55], [8.193, 6.123, 6.041], [9.105, 8.671, 5.514], [1.787, 1.839, 11.454], [2.029, 3.388, 11.861], [8.207, 1.401, 12.082], [6.654, 0.876, 12.137], [9.963, 10.041, 5.827], [0.976, 9.902, 5.308], [5.645, 8.907, 6.599], [2.952, 1.328, 8.499], [6.535, 9.955, 12.857], [1.257, 4.336, 17.537], [6.386, 6.013, 11.77], [4.12, 7.912, 11.163], [7.473, 0.1, 16.12], [1.824, 3.756, 13.467], [0.251, 7.57, 10.285], [2.338, 2.895, 6.078], [1.504, 9.572, 14.804], [3.552, 6.876, 10.038], [6.981, 5.242, 10.447], [3.351, 7.867, 7.674], [0.69, 3.065, 5.946], [9.98, 10.101, 7.449], [4.397, 5.188, 6.189], [5.129, 10.306, 9.859], [5.908, 9.095, 9.159], [5.729, 2.014, 12.799], [5.934, 4.643, 5.986], [2.359, 10.478, 5.923], [3.961, 5.355, 7.757], [3.424, 9.337, 5.501], [2.252, 0.192, 7.555], [2.692, 1.472, 5.328], [4.458, 0.77, 8.763], [8.807, 7.499, 6.648], [10.143, 7.243, 7.511], [4.354, 6.725, 5.574], [2.667, 0.997, 12.578], [9.461, 5.516, 9.383], [8.674, 3.226, 10.225], [9.003, 0.622, 8.231], [7.481, 0.161, 7.801], [3.257, 7.944, 12.578], [3.644, 4.316, 22.935], [4.794, 2.565, 23.359], [7.476, 7.855, 19.242], [4.322, 1.908, 14.052], [-0.002, 5.969, 17.858], [7.917, 8.548, 13.042], [10.044, 2.575, 23.363], [9.278, 1.397, 18.761], [0.974, 9.853, 19.736], [9.328, 4.361, 18.484], [2.352, 2.573, 23.31], [6.233, 7.586, 17.646], [5.114, 4.316, 21.546], [6.635, 2.558, 19.762], [6.642, 6.022, 19.745], [5.113, 7.818, 21.543], [10.04, 9.574, 23.358], [7.528, 3.227, 15.555], [7.598, 9.572, 23.309], [7.64, 7.822, 21.352], [5.115, 0.82, 21.54], [9.266, 9.795, 13.941], [2.349, 9.57, 23.306], [8.897, 9.844, 16.52], [3.576, 6.206, 18.81], [2.393, 0.825, 21.351], [3.786, 8.723, 16.381], [2.391, 7.824, 21.346], [6.891, 0.877, 17.397], [4.791, 9.569, 23.356], [4.789, 6.067, 23.358], [5.241, 5.247, 12.589], [-0.352, 8.504, 15.261], [0.979, 9.575, 21.833], [0.062, 2.678, 17.774], [7.642, 4.321, 21.354], [10.04, 6.071, 23.359], [5.385, 2.687, 15.528], [7.597, 6.075, 23.309], [8.216, 7.673, 14.934], [6.233, 2.569, 21.834], [7.406, 0.736, 19.274], [0.982, 2.575, 21.835], [8.594, 9.549, 19.401], [3.803, 3.423, 18.169], [7.644, 0.824, 21.352], [6.116, 9.495, 19.677], [7.601, 2.572, 23.31], [2.566, 4.597, 19.169], [3.642, 7.818, 22.932], [8.892, 7.822, 22.937], [7.478, 4.293, 19.206], [6.228, 6.068, 21.834], [8.895, 4.321, 22.938], [2.348, 6.074, 23.302], [3.647, 0.818, 22.934], [0.976, 5.966, 19.61], [6.565, 6.786, 15.851], [6.23, 9.57, 21.833], [-0.137, 7.824, 21.547], [1.374, 2.503, 19.593], [7.735, 5.246, 15.526], [9.003, 7.185, 18.269], [-0.058, 6.525, 15.859], [8.896, 0.824, 22.938], [10.158, 9.988, 18.279], [-0.135, 0.827, 21.547], [2.393, 4.318, 21.349], [0.978, 6.072, 21.83], [4.901, 5.532, 15.854], [6.692, 3.987, 17.443], [-0.137, 4.323, 21.545], [4.894, 3.965, 16.875], [6.324, 9.52, 15.739], [3.202, -0.232, 18.282], [4.127, -0.127, 14.41], [0.978, 0.874, 17.288], [0.743, 8.673, 17.132], [6.17, 0.766, 10.608], [2.196, 9.839, 16.644], [0.992, 9.546, 11.844], [3.369, 3.654, 14.046], [4.242, 8.227, 18.69], [8.552, 3.483, 13.86], [5.266, 7.731, 14.481], [9.463, 5.56, 14.024], [2.338, 9.632, 13.082], [9.686, 1.523, 14.002], [2.18, 0.803, 19.396], [1.421, 5.295, 13.634], [3.748, 5.984, 13.936], [9.328, 2.675, 16.253]]}, "run_times": ["melt and quench of 2 cells with the learned potential PET-MAD, 64 runs (164 atoms): 2,057 to 6,006 s each on 4 vCPUs (AMD EPYC, Intel Xeon).", "r²SCAN relaxation in VASP, 128 runs (164 atoms): 803 to 10,857 s each on 16 vCPUs (AMD EPYC, Intel Xeon).", "HSE06 single point in VASP, 4 runs (164 atoms): 1,574 to 2,315 s each on 16 vCPUs (AMD EPYC, Intel Xeon)."]}